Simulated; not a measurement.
{"formula": "Sc4Ni2RhIn", "space_group": "R-3m", "property": "Bader charges", "method": {"name": "r²SCAN, with Bader's analysis of the density", "program": "our DFT code", "known_error": "In our tests on over 100 crystals, our DFT code's and VASP's mean charges of an element differed by 0.01 e in the median, and by about 0.3 e at most, in perchlorates, where our DFT code's match a calculation with all the electrons."}, "notes": ["A Bader charge is not an oxidation state: in a salt it's usually smaller, and in an alloy it also counts how the atoms share the space.", "Our own script averages the atoms' charges, and gives any maximum of the density on a bond between two like atoms of a non-metal or metalloid to those atoms.", "Electrons between the atoms, as in an electride, count as an atom's unless the density has a maximum there."], "caution": "The crystal's structure or ground state is in some doubt; see the notes after the results.", "values": {"mean_charges_e": {"Sc": 1.5, "Ni": -1.31, "Rh": -2.1, "In": -1.28}, "mean_basin_volumes_Å3": {"Sc": 11.2, "Ni": 21.2, "Rh": 26.5, "In": 27.2}}, "structure": {"cell": {"a": 4.631, "c": 22.764}, "sites": [["Sc", "6c", 0, 0, 0.1165], ["Sc", "6c", 0, 0, 0.369], ["Ni", "6c", 0, 0, 0.2471], ["Rh", "3a", 0, 0, 0], ["In", "3b", 0, 0, 0.5]], "relaxed_in": "r²SCAN", "starting_structure": "a calculated one from the Alexandria database"}, "ground_state": {"method": "r²SCAN", "program": "our DFT code", "energy_above_hull_meV_per_atom": 75, "magnetic_order": "antiferromagnetic"}, "notes_on_the_results": {"notes": ["The remaining notes are on the crystal's structure and ground state.", "Only some starts reach its moments, and DFT often gives such a metal moments that the real one lacks, so this one's may not be real."]}, "run_times": {"this_property": ["Our DFT code, r²SCAN single point with Bader charges (8 atoms, 784 k-points, spin-polarised): 43 s on 16 vCPUs (AMD EPYC)."]}}